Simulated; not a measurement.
{"formula": "MnNbF6", "space_group": "P-1", "property": "orbital make-up of the electronic states", "method": {"name": "r²SCAN+U (U = 1.7 eV on Mn), with Löwdin's projections of the states", "program": "our DFT code", "known_error": "In our tests on eleven compounds of Cr to Ni, VASP's U, which acts on other orbitals than our DFT code's, gave the d states 1 to 9 points more of the valence edge, in one made the lowest empty state another band's, and moved the d states' centre up by up to 0.4 eV and the anion's p down by up to 0.6 in the five where those were compared, while another choice of orbitals often changes a share by 10 to 60% of itself."}, "notes": ["Our DFT code projects the states on free atoms' orbitals, made orthogonal by Löwdin's method, and our own script averages over energy, so counts and shares are approximate.", "A shell's centre is the mean energy of the middle 80% of its filled states, over all its element's atoms, and its marks are the means around their 10% and 90% points. Its count includes its share of the bonds, so a formally empty shell has one too.", "What a shell has below the lowest energy that is counted, as in the 2s bands of N, O and F, is left out, so its count can be short.", "Energies are from the valence-band top, and states are counted down to −12 eV. A shell may have gaps between its marks, so its centre is a mean and needn't be a level. Weight in a distant band can pull a mark far out, and the centre too.", "The U lowers the filled states of the shell that it acts on and raises the empty ones, so these figures depend on its size.", "The shares of the highest filled and the lowest empty state are means over any states that are degenerate with them. Those within 0.3 eV can differ, since a flatter band nearby can outweigh that state.", "The rest of the states lies in shells that aren't named, such as most elements' outer s, or in no orbital, as between the atoms. Most metals' empty p shells aren't projected on, so their neighbours' counts and shares take in part of that weight.", "The remaining notes are on the crystal's structure and ground state.", "r²SCAN+U can choose the wrong magnetic order, or give one to a crystal that really has none."], "caution": "The crystal's structure or ground state is in some doubt; see the notes after the results.", "values": {"filled_shells": {"Mn 3d": {"electrons_per_atom": 5.1, "centre_eV": -3.92, "lower_mark_eV": -7.4, "upper_mark_eV": -2.5}, "Nb 4d": {"electrons_per_atom": 2.5, "centre_eV": -5.63, "lower_mark_eV": -8.8, "upper_mark_eV": 0.0}, "F 2p": {"electrons_per_atom": 5.6, "centre_eV": -6.76, "lower_mark_eV": -8.4, "upper_mark_eV": -5.7}}, "shares_within_0.3_eV_of_the_valence_band_top_percent": {"Nb 4d": 75, "F 2p": 19, "Mn 3d": 1, "the rest": 5}, "shares_within_0.3_eV_of_the_conduction_band_bottom_percent": {"Nb 4d": 76, "F 2p": 18, "Mn 3d": 1, "the rest": 5}, "shares_of_the_highest_filled_state_percent": {"Nb 4d": 74, "F 2p": 20, "the rest": 6}, "shares_of_the_lowest_empty_state_percent": {"Nb 4d": 77, "F 2p": 17, "Mn 3d": 2, "the rest": 5}}, "structure": {"cell": {"a": 5.231, "b": 5.313, "c": 5.599, "alpha": 64.14, "beta": 64.56, "gamma": 62.1}, "sites": [["Mn", "1a", 0, 0, 0], ["Nb", "1h", 0.5, 0.5, 0.5], ["F", "2i", 0.1546, 0.3672, 0.7414], ["F", "2i", 0.2592, 0.8629, 0.2631], ["F", "2i", 0.3635, 0.7398, 0.7521]], "relaxed_in": "r²SCAN+U (U = 1.7 eV on Mn)", "starting_structure": "a measured one from the Crystallography Open Database"}, "ground_state": {"method": "r²SCAN+U", "program": "our DFT code", "energy_above_hull_meV_per_atom": 0, "magnetic_order": "antiferromagnetic", "kind_of_order_is_decided_in_this_method": false}, "notes_on_the_results": {"notes": ["The remaining notes are on the crystal's structure and ground state.", "The crystal's relaxation began in space group R-3 with 8 atoms in the primitive cell, and didn't keep that symmetry.", "The magnetic order is undecided, since the lowest states are too close to rank with confidence.", "The gap depends on the order: in r²SCAN+U and on the same k-points, another state, with a net moment of 4.0 μB per formula unit, has a gap that is 0.12 eV narrower.", "The crystal has moments on Nb, which has no U, and in our tests on such compounds the gap in r²SCAN+U was typically a third of HSE06's."]}, "run_times": {"this_property": ["Our DFT code, r²SCAN+U single point with density of states (16 atoms, 144 k-points, 700-point k-mesh for the density of states, spin-polarised): 98 s on 16 vCPUs (AMD EPYC)."]}}